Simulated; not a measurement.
{"series": "Core-level shifts of the host's atoms around a guest on a site of As in In₀.₅Ga₀.₅As, with In and Ga in alternate (001) planes (the real alloy is mostly random)", "what_changes": "the guest and the charge, and with them at times the shape or the kind of site", "about": "These values are gathered from the members' own records, and the series may have further members that aren't given here. A pair of members is compared in the methods that have both. The methods disagree on it if two put it in opposite orders, each by more than any stated margin, and it's otherwise too close to tell if one is within that margin. Signs are counted likewise. A percentage is null where the mean size is within the margin. Agreement between methods doesn't show that they're right.", "quantities": [{"quantity": "the Ga 2p shift of the defect's own Ga, or else of the one whose bonds it changes most, or if our count of bonds finds none, of the one within 5.5 Å that has the largest initial-state shift, against its own site in the perfect crystal (or, if it's on none, the mean of the sites), in eV", "methods_and_checks": ["Each is a ΔSCF shift in VASP, with a whole core hole, on r²SCAN's structure in a cell of 216 sites, and is positive for a higher binding energy. A small v is a vacancy. This method missed its lab check: r²SCAN's shifts of hosts' atoms were a mean 56% off those measured for the same bonds at surfaces, at interfaces and in films, mostly too large at charged defects and too small at neutral ones, and its shifts of guests were 89% off. That of Si–H in silicon had the wrong sign, and no metal's line was checked. With one k-point, atoms that should be alike beside a deep defect in silicon can differ in their places and shifts, and the most shifted of them is the one given. This host's narrow gap probably gives it the same error."], "members": [{"member": "C_As(-1)", "note": "The Ga is on or near a site of its own, 2.0 Å from the nearest part of the defect, and has 1 C at 2.03 Å and 3 As at 2.54 to 2.57 Å.", "r²SCAN": -0.36, "HSE06": -0.36, "PBEsol": -0.33}, {"member": "O_As(+1)", "note": "The Ga is on or near a site of its own, 1.9 Å from the nearest part of the defect, and has 1 O at 1.94 Å and 3 As at 2.47 to 2.53 Å. r²SCAN gives the Ga with one O at GaAs's neutral interstitial O a 2p shift of −0.21 eV, but the 3d shifts measured at oxidised GaAs have the other sign, at +0.45 and +1.0 eV (Landgren 1984, 10.1116/1.582823). That isn't in the lab check's score, as the number of O on those Ga is unsure.", "r²SCAN": 0.37, "HSE06": 0.4, "PBEsol": 0.33}, {"member": "S_As(+1)", "note": "The Ga is on or near a site of its own, 2.5 Å from the nearest part of the defect, and has 3 As at 2.46 Å and 1 S at 2.52 Å.", "r²SCAN": 0.56, "HSE06": 0.59, "PBEsol": 0.5}, {"member": "Te_As(+1)", "note": "The Ga is on or near a site of its own, 2.7 Å from the nearest part of the defect, and has 3 As at 2.44 to 2.45 Å and 1 Te at 2.73 Å.", "r²SCAN": 0.44, "HSE06": 0.45, "PBEsol": 0.4}], "agreement": {"margin": 0.1, "all methods": {"on_each_member's_sign": {"agree": 4, "disagree": 0}, "on_each_pair's_order": {"agree": 4, "disagree": 0, "too_close_to_tell": 2}}, "HSE06 against r²SCAN": {"on_each_member's_sign": {"agree": 4, "disagree": 0}, "on_each_pair's_order": {"agree": 5, "disagree": 0, "too_close_to_tell": 1}, "mean_difference": 0.0175, "mean_absolute_difference_as_percent_of_the_mean_size": 4.0, "mean_absolute_difference_in_changes_between_members_as_percent_of_their_mean_size": 3.9}, "PBEsol against r²SCAN": {"on_each_member's_sign": {"agree": 4, "disagree": 0}, "on_each_pair's_order": {"agree": 4, "disagree": 0, "too_close_to_tell": 2}, "mean_difference": -0.0275, "mean_absolute_difference_as_percent_of_the_mean_size": 9.8, "mean_absolute_difference_in_changes_between_members_as_percent_of_their_mean_size": 9.5}}}, {"quantity": "the As 3d shift of any As that is bonded to H, or else of the defect's own As, or else of the one whose bonds it changes most, or if our count of bonds finds none, of the one within 5.5 Å that has the largest initial-state shift, against its own site in the perfect crystal (or, if it's on none, the mean of the sites), in eV", "methods_and_checks": ["Each is a ΔSCF shift in VASP, with a whole core hole, on r²SCAN's structure in a cell of 216 sites, and is positive for a higher binding energy. A small v is a vacancy. This method missed its lab check: r²SCAN's shifts of hosts' atoms were a mean 56% off those measured for the same bonds at surfaces, at interfaces and in films, mostly too large at charged defects and too small at neutral ones, and its shifts of guests were 89% off. That of Si–H in silicon had the wrong sign, and no metal's line was checked. This PAW file for As freezes the shallow 3d shell that holds the hole, which can put its shifts off, above all beside O or F. With one k-point, atoms that should be alike beside a deep defect in silicon can differ in their places and shifts, and the most shifted of them is the one given. This host's narrow gap probably gives it the same error."], "members": [{"member": "C_As(-1)", "note": "The As is on or near a site of its own, 4.0 Å from the nearest part of the defect, and has 2 Ga at 2.50 to 2.57 Å and 2 In at 2.62 Å. It was chosen for its initial-state shift.", "r²SCAN": -0.29, "HSE06": -0.3, "PBEsol": -0.27}, {"member": "O_As(+1)", "note": "The As is on or near a site of its own, 4.6 Å from the nearest part of the defect, and has 2 Ga at 2.41 to 2.49 Å and 2 In at 2.64 to 2.66 Å. It was chosen for its initial-state shift.", "r²SCAN": 0.38, "HSE06": 0.38, "PBEsol": 0.33}, {"member": "S_As(+1)", "note": "The As is on or near a site of its own, 4.1 Å from the nearest part of the defect, and has 2 Ga at 2.48 Å and 2 In at 2.61 to 2.64 Å. It was chosen for its initial-state shift.", "r²SCAN": 0.28, "HSE06": 0.28, "PBEsol": 0.26}, {"member": "Te_As(+1)", "note": "The As is on or near a site of its own, 4.2 Å from the nearest part of the defect, and has 2 Ga at 2.48 Å and 2 In at 2.61 to 2.64 Å. It was chosen for its initial-state shift.", "r²SCAN": 0.26, "HSE06": 0.26, "PBEsol": 0.24}], "agreement": {"margin": 0.1, "all methods": {"on_each_member's_sign": {"agree": 4, "disagree": 0}, "on_each_pair's_order": {"agree": 3, "disagree": 0, "too_close_to_tell": 3}}, "HSE06 against r²SCAN": {"on_each_member's_sign": {"agree": 4, "disagree": 0}, "on_each_pair's_order": {"agree": 4, "disagree": 0, "too_close_to_tell": 2}, "mean_difference": -0.0025, "mean_absolute_difference_as_percent_of_the_mean_size": 0.8, "mean_absolute_difference_in_changes_between_members_as_percent_of_their_mean_size": 1.5}, "PBEsol against r²SCAN": {"on_each_member's_sign": {"agree": 4, "disagree": 0}, "on_each_pair's_order": {"agree": 3, "disagree": 0, "too_close_to_tell": 3}, "mean_difference": -0.0175, "mean_absolute_difference_as_percent_of_the_mean_size": 9.1, "mean_absolute_difference_in_changes_between_members_as_percent_of_their_mean_size": 10.3}}}, {"quantity": "the In 3d shift of the defect's own In, or else of the one whose bonds it changes most, or if our count of bonds finds none, of the one within 5.5 Å that has the largest initial-state shift, against its own site in the perfect crystal (or, if it's on none, the mean of the sites), in eV", "methods_and_checks": ["Each is a ΔSCF shift in VASP, with a whole core hole, on r²SCAN's structure in a cell of 216 sites, and is positive for a higher binding energy. A small v is a vacancy. This method missed its lab check: r²SCAN's shifts of hosts' atoms were a mean 56% off those measured for the same bonds at surfaces, at interfaces and in films, mostly too large at charged defects and too small at neutral ones, and its shifts of guests were 89% off. That of Si–H in silicon had the wrong sign, and no metal's line was checked. With one k-point, atoms that should be alike beside a deep defect in silicon can differ in their places and shifts, and the most shifted of them is the one given. This host's narrow gap probably gives it the same error."], "members": [{"member": "C_As(-1)", "note": "The In is on or near a site of its own, 2.3 Å from the nearest part of the defect, and has 1 C at 2.26 Å and 3 As at 2.66 to 2.69 Å.", "r²SCAN": -0.3, "HSE06": -0.31, "PBEsol": -0.28}, {"member": "O_As(+1)", "note": "The In is on or near a site of its own, 2.2 Å from the nearest part of the defect, and has 1 O at 2.22 Å and 3 As at 2.62 to 2.68 Å.", "r²SCAN": 0.53, "HSE06": 0.56, "PBEsol": 0.46}, {"member": "S_As(+1)", "note": "The In is on or near a site of its own, 2.7 Å from the nearest part of the defect, and has 3 As at 2.61 to 2.62 Å and 1 S at 2.66 Å.", "r²SCAN": 0.56, "HSE06": 0.58, "PBEsol": 0.5}, {"member": "Te_As(+1)", "note": "The In is on or near a site of its own, 2.9 Å from the nearest part of the defect, and has 3 As at 2.60 to 2.61 Å and 1 Te at 2.85 Å.", "r²SCAN": 0.43, "HSE06": 0.44, "PBEsol": 0.39}], "agreement": {"margin": 0.1, "all methods": {"on_each_member's_sign": {"agree": 4, "disagree": 0}, "on_each_pair's_order": {"agree": 4, "disagree": 0, "too_close_to_tell": 2}}, "HSE06 against r²SCAN": {"on_each_member's_sign": {"agree": 4, "disagree": 0}, "on_each_pair's_order": {"agree": 4, "disagree": 0, "too_close_to_tell": 2}, "mean_difference": 0.0125, "mean_absolute_difference_as_percent_of_the_mean_size": 3.8, "mean_absolute_difference_in_changes_between_members_as_percent_of_their_mean_size": 4.9}, "PBEsol against r²SCAN": {"on_each_member's_sign": {"agree": 4, "disagree": 0}, "on_each_pair's_order": {"agree": 4, "disagree": 0, "too_close_to_tell": 2}, "mean_difference": -0.0375, "mean_absolute_difference_as_percent_of_the_mean_size": 10.4, "mean_absolute_difference_in_changes_between_members_as_percent_of_their_mean_size": 10.8}}}]}